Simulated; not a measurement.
{"formula": "CoCu14In", "space_group": "Amm2", "property": "Bader charges", "method": {"name": "r²SCAN, with Bader's analysis of the density", "program": "our DFT code", "known_error": "In our tests on over 100 crystals, our DFT code's and VASP's mean charges of an element differed by 0.01 e in the median, and by about 0.3 e at most, in perchlorates, where our DFT code's match a calculation with all the electrons."}, "notes": ["Sites are numbered by element in the order of the structure's list, and are given only where an element's atoms differ by 0.05 e or more.", "A Bader charge is not an oxidation state: in a salt it's usually smaller, and in an alloy it also counts how the atoms share the space.", "Our own script averages the atoms' charges, and gives any maximum of the density on a bond between two like atoms of a non-metal or metalloid to those atoms.", "Electrons between the atoms, as in an electride, count as an atom's unless the density has a maximum there.", "The remaining notes are on the crystal's structure and ground state.", "r²SCAN puts the magnetic metals Cr, Fe and Co too low in energy beside many of their compounds, so one that has been made can seem unstable, most of all where that element is among its competing phases.", "r²SCAN can give a metal moments that are too large, or that the real one lacks, and can choose the wrong order."], "values": {"mean_charges_e": {"Co": 0.02, "Cu": -0.03, "In": 0.38}, "charges_of_unlike_sites_e": {"Cu1": -0.01, "Cu2": -0.01, "Cu3": -0.01, "Cu4": -0.01, "Cu5": -0.1, "Cu6": 0.0, "Cu7": -0.04}, "mean_basin_volumes_Å3": {"Co": 12.0, "Cu": 11.8, "In": 14.7}}, "structure": {"cell": {"a": 8.409, "b": 5.149, "c": 8.887}, "sites": [["Co", "2a", 0, 0, 0], ["Cu", "2b", 0.5, 0, 0.1584], ["Cu", "2b", 0.5, 0, 0.6579], ["Cu", "4c", 0.2507, 0, 0.8253], ["Cu", "4c", 0.2575, 0, 0.3217], ["Cu", "4d", 0, 0.2495, 0.246], ["Cu", "4e", 0.5, 0.2505, 0.4074], ["Cu", "8f", 0.2586, 0.2438, 0.0763], ["In", "2a", 0, 0, 0.4962]], "relaxed_in": "r²SCAN", "starting_structure": "a guess, made by putting other elements into a known structure and scaling its cell"}, "ground_state": {"method": "r²SCAN", "program": "our DFT code", "energy_above_hull_meV_per_atom": 70, "magnetic_order": "antiferromagnetic"}, "run_times": {"this_property": ["Our DFT code, r²SCAN single point with Bader charges (32 atoms, 540 k-points, spin-polarised): 32 min on 16 vCPUs (Intel Xeon)."]}}